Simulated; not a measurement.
{"material": "amorphous Y₂O₃", "defect": "Si in place of Y", "method": "These results are calculated by density functional theory, in the hybrid HSE06 unless a key names another functional. The film is modelled by 6 periodic cells, with no surface, which were chosen from 12 for a low energy and a wide gap. First the learned potential PET-MAD-S 1.6 quenched them from the melt at about 600 K/ps, with springs to keep hot anions from pairing. r²SCAN then aged each by keeping whichever of over 100 local disturbances lowered it, and r²SCAN+rVV10 relaxed it to zero stress. Plain r²SCAN then relaxed its atoms once more. Each site is a random Y atom of a cell. The film only relaxes about the defect, and isn't melted or annealed with it, so an impurity that was there during growth may be bonded otherwise. Our plane-wave PAW DFT code relaxed each charge at fixed volume and spin, first in r²SCAN (500 eV) from distorted starts and from the neighbouring charges' structures, and then in HSE06 (450 eV) from the best of those, at the k-point (¼, ¼, ¼), with Γ too for the band edges. Spin–orbit coupling and zero-point motion are left out. Charged cells have Kumagai and Oba's correction, and vertical levels that of Gake et al., both in our own code, with the film's dielectric constants from perturbation theory in r²SCAN, at Γ in one to three of its cells.", "known_error": "In our tests, mostly on vacancies, H and main-group guests in oxides and nitrides, a site's thermodynamic level in HSE06 moved by 0.05 eV in VASP at the same structures (root mean square), by 0.2 in a cell four times as large, and by 0.2 with 60% more starts, which moved a mean of six sites by 0.1. Most hardly moved, and a few by 1 eV or more. Those starts moved HSE06's vertical levels by 0.4 eV, and formation energies in both HSE06 and r²SCAN by 0.2, apart from two sites in Si₃N₄. Where we compared them, HSE06's gaps of such cells lay from about 1.5 eV under measured ones (SiO₂ and AlN) to about 1 over (Nb₂O₅), so whether a level near an edge is in a real film's gap isn't settled.", "check_against_measurements": "In HSE06, eleven vertical levels in amorphous oxides were 0.9 eV from measured absorption, photoemission and detrapping energies (root mean square), which misses our bar of 0.6, though an absorption also has the attraction that these leave out. The error in a change was 1.2 eV, against 2.1 for predicting none. HSE06's thermodynamic levels in two silicate glasses failed against redox potentials in melts: under 80% of pairs were in order, and changes were worse than predicting none. A melt compensates each charge and these cells don't, and the errors follow the defect's charge, by about 1 eV for each unit.", "definitions": "A level is the Fermi level at which two relaxed charges are equal in energy, whatever barrier lies between them. A vertical level keeps the atoms of its first charge, and has no attraction between electron and hole. Each method's edges are its own highest filled and lowest empty levels of the same cell with nothing added. They can be tail states, and they and the film's own traps can lie on the miscoordinated atoms that a fast quench leaves. U is the level at which a charge gains an electron less that at which it loses one. It is given only at sites where every carrier is on or beside the defect, and the spin on the Si changes in both steps with no bond between anions made or broken, so its mean needn't be the difference of the mean levels. A carrier counts as spread if under about half of it lies in a sphere of 15 atoms' volume. So small a cell can't hold a shallow, hydrogen-like state. A state with no unpaired electron is spin-restricted. Each method has its own state of each charge, which is the lowest that it found, except that one with a spread carrier has to be 0.7 eV lower to count, and one with a carrier trapped elsewhere 0.5 eV. Charges that weren't tried can be lower, as the film itself can trap further carriers. A bond is any contact within 0.45 Å of the covalent radii's sum that no third atom bridges at over 80°. Formation energies have the Fermi level at the method's own valence edge, and exchange atoms with Si and hcp Y. They leave out what the glass itself gained, where undoing the defect shows a gain. If the Si held all the change, its formal valence would be the charge plus 3. An atom's spin or share is that in its Voronoi cell.", "charges_tried": ["+1", "0", "−1"], "site": "2 of 6", "place_angstrom": [7.5, 0.82, 10.76], "bonds_of_the_Y_that_was_there_in_r2scan": "O at 2.20, O at 2.25, O at 2.27, O at 2.27, O at 2.37, O at 2.45 Å", "the_host_cells_atoms_by_number_of_bonds_in_r2scan": {"O": {"3": 4, "4": 47, "5": 11, "6": 1}, "Y": {"5": 3, "6": 27, "7": 12}}, "structure_before_relaxing_made_from_the_r2scan_host": {"lattice_angstrom": [[11.455, 0.092, 0.089], [0.092, 11.572, -0.126], [0.09, -0.124, 11.455]], "positions_angstrom": {"O1": [4.15, 7.59, 1.45], "O2": [3.32, 0.15, 6.39], "O3": [8.5, 4.75, 6.51], "O4": [3.83, 10.41, 1.2], "O5": [8.92, -0.12, 9.25], "O6": [6.04, 8.79, 7.03], "O7": [9.26, 0.54, 0.74], "O8": [3.21, 8.21, 4.24], "O9": [7.37, 13.41, 3.68], "O10": [1.26, 9.61, 11.35], "O11": [6.5, 11.57, 6.21], "O12": [5.16, 11.05, 3.72], "O13": [8.3, 5.73, 9.24], "O14": [3.01, 2.7, 5.67], "O15": [9.29, 10.28, 6.3], "O16": [1.17, 6.9, 1.52], "O17": [6.45, 7.54, 3.89], "O18": [9.6, 9.3, 11.13], "O19": [0.4, 8.62, 5.49], "O20": [8.01, 2.88, 9.54], "O21": [9.29, 7.41, 6.0], "O22": [3.98, 9.68, 9.86], "O23": [5.86, 2.96, 6.08], "O24": [5.26, 3.22, 8.71], "O25": [3.63, 4.9, 2.21], "O26": [6.92, 2.19, 1.05], "O27": [11.32, 3.53, 6.54], "O28": [2.97, 9.13, 7.36], "O29": [8.6, 8.38, 8.49], "O30": [8.04, 9.95, 3.77], "O31": [5.69, 5.8, 7.68], "O32": [11.65, 6.33, 7.05], "O33": [6.07, 7.44, 9.97], "O34": [3.59, 5.32, 4.93], "O35": [9.76, 6.69, 3.42], "O36": [2.46, 3.6, 8.33], "O37": [0.7, 0.8, 0.2], "O38": [7.3, 8.3, 1.05], "O39": [4.67, 4.47, 11.12], "O40": [4.44, 2.32, 3.11], "O41": [-0.59, 4.27, 9.55], "O42": [10.25, 3.59, 0.99], "O43": [6.17, 0.18, 9.04], "O44": [7.22, 5.12, 11.94], "O45": [0.8, 5.19, 4.1], "O46": [1.7, 10.59, 3.31], "O47": [2.89, 6.92, 9.91], "O48": [2.9, 0.8, 9.14], "O49": [0.15, 7.43, 9.55], "O50": [6.61, 10.89, 0.46], "O51": [6.46, 4.93, 3.2], "O52": [9.55, 3.8, 3.85], "O53": [9.9, 0.8, 3.59], "O54": [0.5, 0.48, 5.97], "O55": [8.9, 1.73, 6.65], "O56": [0.16, 10.06, 8.44], "O57": [1.88, 4.11, 11.0], "O58": [9.65, 6.49, 0.62], "O59": [10.59, 9.57, 2.28], "O60": [4.03, 1.57, 0.29], "O61": [0.95, 2.18, 3.07], "O62": [2.92, 6.2, 7.37], "O63": [-0.2, 1.56, 8.88], "Y64": [9.75, 3.48, 7.99], "Y65": [6.03, 9.42, 4.78], "Y66": [4.6, 6.49, 3.45], "Y67": [7.4, 3.78, 4.8], "Y68": [0.33, 2.67, 10.79], "Y69": [7.76, 6.56, 2.3], "Y70": [6.23, 4.97, 9.73], "Y71": [1.9, -1.37, 5.56], "Y72": [1.86, 8.81, 9.34], "Y73": [5.47, 3.79, 1.54], "Y74": [1.27, 5.49, 8.82], "Y75": [7.63, 10.21, 7.83], "Y76": [5.14, 0.53, 1.92], "Y77": [10.67, 8.26, 7.6], "Y78": [8.28, 7.58, 10.51], "Y79": [4.35, 10.89, 8.0], "Y80": [6.79, 1.95, 7.79], "Y81": [10.51, 11.75, 7.42], "Y82": [4.1, 4.32, 6.89], "Y83": [-0.35, 5.28, 2.22], "Y84": [9.95, 8.81, 4.38], "Y85": [8.99, 4.65, -0.48], "Y86": [1.83, 1.78, 7.3], "Y87": [1.93, 6.74, 5.53], "Y88": [11.24, 8.05, 11.92], "Y89": [11.06, 2.31, 4.8], "Y90": [4.47, 7.55, 8.27], "Y91": [2.95, 5.94, 0.39], "Y92": [11.67, 0.2, 2.39], "Y93": [2.51, 8.91, 2.22], "Y94": [10.78, 11.05, 10.46], "Y95": [3.64, 2.83, 10.08], "Y96": [8.29, 11.86, 4.87], "Y97": [7.64, 6.74, 7.28], "Y98": [2.63, 3.6, 3.69], "Y99": [5.28, 8.99, 0.15], "Y100": [8.83, 2.24, 2.2], "Y101": [10.34, 5.51, 5.44], "Y102": [4.73, 1.3, 5.06], "Y103": [2.81, -0.21, 11.18], "Y104": [8.48, 10.14, 1.53], "Si105": [7.5, 0.82, 10.76]}}, "gap_in_hse06_ev": 5.22, "gap_in_r2scan_ev": 4.22, "levels": [{"charges": "+1/0", "above_valence_edge_in_hse06_ev": 4.48, "below_conduction_edge_in_hse06_ev": 0.74, "above_valence_edge_in_r2scan_ev": 3.69, "notes_on_hse06": ["Here a carrier lies mainly on the film's atoms beyond the defect's first neighbours at charge 0, in a trap that the film has anyway or that the defect made."]}, {"charges": "0/−1", "above_valence_edge_in_hse06_ev": 4.02, "below_conduction_edge_in_hse06_ev": 1.2, "above_valence_edge_in_r2scan_ev": 3.42, "notes_on_hse06": ["Here a carrier lies mainly on the film's atoms beyond the defect's first neighbours at charge 0, in a trap that the film has anyway or that the defect made."]}, {"charges": "+1/−1", "above_valence_edge_in_hse06_ev": 4.25, "below_conduction_edge_in_hse06_ev": 0.97, "above_valence_edge_in_r2scan_ev": 3.55}], "vertical_levels": [{"from_charge": "−1", "to_charge": "0", "above_valence_edge_in_hse06_ev": 1.29, "below_conduction_edge_in_hse06_ev": 3.93}], "states_in_hse06": [{"charge": "+1", "unpaired_electrons": 0, "lowest_of_the_charges_tried_at_fermi_levels": "below 4.25 eV", "formation_energy_in_r2scan_ev": -0.08, "correction_included_in_hse06_ev": 0.01, "bonds_of_the_added_Si": "O at 1.61, O at 1.63, O at 1.64, O at 1.68 Å", "unpaired_electrons_tried_in_either_method": [0], "starts": {"HSE06": 1, "r²SCAN": 13}, "largest_force_ev_per_angstrom": 0.031, "relaxed_positions_of_atoms_that_moved_over_0.15_angstrom": {"O1": [4.04, 7.58, 1.56], "O2": [2.98, 0.4, 6.8], "O4": [3.56, 10.39, 1.5], "O5": [8.56, -0.04, 8.67], "O6": [6.18, 8.44, 6.72], "O7": [9.08, 0.32, 0.85], "O8": [3.38, 8.28, 4.36], "O9": [7.37, 13.71, 3.21], "O10": [1.15, 9.55, 11.78], "O11": [6.0, 11.47, 6.73], "O12": [4.12, 11.0, 4.3], "O13": [8.09, 5.95, 9.35], "O14": [2.98, 2.85, 5.77], "O15": [9.28, 10.38, 5.52], "O16": [1.13, 6.81, 1.4], "O17": [6.53, 7.79, 3.68], "O18": [9.48, 9.38, 11.01], "O19": [0.61, 8.69, 5.79], "O20": [8.07, 3.17, 9.23], "O21": [9.52, 7.43, 5.96], "O22": [3.55, 10.17, 10.2], "O23": [6.02, 2.82, 6.11], "O24": [5.2, 3.02, 8.65], "O25": [3.84, 4.88, 2.24], "O26": [6.73, 1.97, 0.45], "O27": [11.39, 3.45, 6.33], "O28": [3.15, 9.29, 7.64], "O29": [8.67, 8.43, 8.3], "O30": [6.8, 10.76, 3.34], "O31": [5.76, 5.76, 7.87], "O33": [6.13, 8.74, 9.55], "O34": [3.79, 5.45, 5.07], "O35": [9.91, 6.63, 3.31], "O37": [0.25, 0.74, 0.15], "O38": [6.95, 8.24, 0.83], "O39": [4.88, 4.43, 11.18], "O40": [4.37, 2.18, 3.3], "O41": [-0.54, 4.21, 9.35], "O42": [10.39, 3.59, 0.73], "O43": [5.86, 0.45, 9.65], "O44": [7.71, 4.4, 12.39], "O45": [1.02, 5.53, 4.19], "O46": [0.92, 10.08, 3.38], "O47": [3.48, 7.4, 10.23], "O48": [2.45, 1.11, 9.62], "O49": [0.35, 7.36, 9.67], "O50": [6.1, 11.01, 0.46], "O51": [6.51, 5.05, 3.35], "O52": [9.71, 3.89, 3.8], "O53": [9.85, 0.94, 3.36], "O54": [0.48, 0.52, 5.79], "O55": [8.8, 1.72, 6.35], "O56": [-0.03, 10.06, 8.5], "O58": [9.34, 6.7, 0.41], "O59": [9.88, 9.41, 2.28], "O60": [4.27, 1.37, 0.31], "O61": [0.95, 3.04, 2.93], "O62": [2.98, 6.26, 7.57], "O63": [-0.44, 1.51, 8.64], "Y64": [9.78, 3.34, 7.8], "Y65": [5.63, 9.38, 4.79], "Y66": [4.76, 6.53, 3.45], "Y68": [0.4, 2.57, 10.56], "Y69": [7.92, 6.54, 2.28], "Y70": [6.4, 4.56, 9.61], "Y71": [1.99, -1.2, 5.49], "Y72": [1.86, 8.94, 9.52], "Y73": [5.66, 3.64, 1.75], "Y75": [7.19, 9.98, 8.03], "Y76": [4.88, 0.2, 2.54], "Y77": [10.78, 8.15, 7.68], "Y78": [8.09, 7.84, 10.38], "Y79": [4.05, 11.23, 8.37], "Y80": [6.93, 1.71, 7.95], "Y81": [10.36, 11.56, 7.05], "Y83": [-0.11, 4.96, 2.31], "Y84": [10.34, 8.77, 4.39], "Y85": [9.16, 4.83, -0.62], "Y86": [1.53, 1.98, 7.28], "Y87": [2.07, 6.83, 5.66], "Y88": [11.08, 7.97, 11.91], "Y89": [11.12, 2.3, 4.51], "Y92": [11.01, -0.37, 2.05], "Y93": [2.32, 8.77, 2.29], "Y94": [10.16, 11.27, 10.17], "Y96": [8.23, 12.01, 4.48], "Y98": [2.77, 3.81, 3.82], "Y99": [4.85, 8.99, 0.04], "Y100": [8.74, 2.34, 1.72], "Y102": [4.5, 1.35, 5.47], "Y103": [2.45, -0.07, 11.59], "Y104": [7.98, 10.12, 1.41], "Si105": [5.87, 0.73, 11.25]}}, {"charge": "0", "unpaired_electrons": 1, "carriers": "some trapped elsewhere in the film", "formation_energy_in_r2scan_ev": 3.61, "bonds_of_the_added_Si": "O at 1.61, O at 1.63, O at 1.64, O at 1.67 Å", "atoms_with_most_spin": [{"atom": "Y92", "spin": 0.23, "from_the_added_atom_angstrom": 5.9, "bonds": "O at 2.19, O at 2.25, O at 2.32, O at 2.33, O at 2.42, O at 2.48 Å"}, {"atom": "Y103", "spin": 0.21, "from_the_added_atom_angstrom": 3.6, "bonds": "O at 2.13, O at 2.24, O at 2.29, O at 2.34, O at 2.36, O at 2.40 Å"}], "other_minima": [{"uncorrected_energy_over_this_in_hse06_ev": 0.82, "unpaired_electrons": 1, "carriers": "on or beside the defect"}], "unpaired_electrons_tried_in_either_method": [1], "starts": {"HSE06": 3, "r²SCAN": 30}, "largest_force_ev_per_angstrom": 0.025, "relaxed_positions_of_atoms_that_moved_over_0.15_angstrom": {"O1": [4.03, 7.54, 1.55], "O2": [2.94, 0.39, 6.8], "O4": [3.59, 10.29, 1.47], "O5": [8.52, -0.04, 8.64], "O6": [6.17, 8.43, 6.7], "O7": [9.03, 0.31, 0.85], "O8": [3.4, 8.27, 4.36], "O9": [7.39, 13.73, 3.17], "O10": [1.13, 9.54, 11.8], "O11": [5.96, 11.47, 6.74], "O12": [4.09, 11.0, 4.3], "O13": [8.08, 5.95, 9.33], "O14": [2.96, 2.85, 5.75], "O15": [9.28, 10.39, 5.47], "O16": [1.11, 6.8, 1.35], "O17": [6.52, 7.8, 3.67], "O18": [9.45, 9.37, 11.0], "O19": [0.62, 8.71, 5.87], "O20": [8.07, 3.16, 9.2], "O21": [9.53, 7.42, 5.97], "O22": [3.52, 10.18, 10.23], "O23": [6.01, 2.82, 6.09], "O24": [5.19, 3.01, 8.64], "O25": [3.86, 4.87, 2.22], "O26": [6.72, 1.99, 0.4], "O27": [11.37, 3.44, 6.27], "O28": [3.15, 9.29, 7.69], "O29": [8.65, 8.44, 8.29], "O30": [6.75, 10.79, 3.34], "O31": [5.75, 5.75, 7.86], "O33": [6.11, 8.73, 9.55], "O34": [3.77, 5.44, 5.05], "O35": [9.86, 6.64, 3.3], "O37": [0.15, 0.69, 0.02], "O38": [6.93, 8.24, 0.82], "O39": [4.87, 4.42, 11.15], "O40": [4.41, 2.21, 3.32], "O41": [-0.54, 4.2, 9.31], "O42": [10.38, 3.57, 0.69], "O43": [5.83, 0.44, 9.64], "O44": [7.69, 4.41, 12.35], "O45": [0.98, 5.67, 4.18], "O46": [0.8, 9.83, 3.41], "O47": [3.46, 7.39, 10.22], "O48": [2.4, 1.13, 9.65], "O49": [0.33, 7.37, 9.67], "O50": [6.08, 11.01, 0.47], "O51": [6.51, 5.06, 3.34], "O52": [9.71, 3.88, 3.78], "O53": [9.84, 0.95, 3.32], "O54": [0.44, 0.52, 5.76], "O55": [8.75, 1.71, 6.34], "O56": [-0.07, 10.06, 8.51], "O58": [9.33, 6.69, 0.39], "O59": [9.84, 9.39, 2.27], "O60": [4.25, 1.37, 0.31], "O61": [0.95, 3.23, 2.9], "O62": [2.98, 6.25, 7.57], "O63": [-0.46, 1.51, 8.57], "Y64": [9.77, 3.33, 7.75], "Y65": [5.59, 9.38, 4.78], "Y66": [4.75, 6.53, 3.44], "Y68": [0.4, 2.55, 10.5], "Y70": [6.4, 4.54, 9.6], "Y71": [1.93, -1.18, 5.43], "Y72": [1.84, 8.96, 9.53], "Y73": [5.68, 3.63, 1.74], "Y75": [7.15, 9.98, 8.02], "Y76": [4.78, 0.2, 2.53], "Y77": [10.77, 8.14, 7.69], "Y78": [8.07, 7.83, 10.37], "Y79": [4.0, 11.24, 8.4], "Y80": [6.91, 1.7, 7.93], "Y81": [10.34, 11.55, 7.02], "Y83": [-0.13, 5.02, 2.28], "Y84": [10.37, 8.76, 4.36], "Y85": [9.16, 4.82, -0.65], "Y86": [1.5, 1.99, 7.24], "Y87": [2.06, 6.86, 5.66], "Y88": [11.05, 7.99, 11.92], "Y89": [11.18, 2.3, 4.41], "Y92": [11.03, -0.37, 2.04], "Y93": [2.3, 8.72, 2.27], "Y94": [10.11, 11.26, 10.16], "Y96": [8.22, 12.02, 4.45], "Y97": [7.72, 6.74, 7.15], "Y98": [2.8, 3.81, 3.79], "Y99": [4.83, 8.98, 0.04], "Y100": [8.74, 2.33, 1.68], "Y101": [10.48, 5.51, 5.36], "Y102": [4.48, 1.33, 5.48], "Y103": [2.38, -0.06, 11.65], "Y104": [7.96, 10.13, 1.42], "Si105": [5.85, 0.73, 11.24]}}, {"charge": "−1", "unpaired_electrons": 0, "carriers": "on or beside the defect", "lowest_of_the_charges_tried_at_fermi_levels": "above 4.25 eV", "formation_energy_in_r2scan_ev": 7.03, "correction_included_in_hse06_ev": 0.18, "bonds_of_the_added_Si": "O at 1.67, O at 1.70, O at 1.78, Y at 3.07 Å", "unpaired_electrons_tried_in_either_method": [0, 2], "starts": {"HSE06": 1, "r²SCAN": 48}, "largest_force_ev_per_angstrom": 0.032, "relaxed_positions_of_atoms_that_moved_over_0.15_angstrom": {"O2": [3.09, 0.31, 6.67], "O3": [8.69, 4.81, 6.52], "O4": [3.66, 10.36, 1.44], "O5": [8.64, 0.08, 8.58], "O6": [6.1, 8.45, 6.66], "O8": [3.34, 8.29, 4.27], "O9": [7.48, 13.75, 3.42], "O10": [1.17, 9.48, 11.75], "O11": [6.5, 11.3, 5.69], "O12": [4.13, 11.04, 4.12], "O13": [8.18, 5.95, 9.3], "O14": [3.07, 2.81, 5.79], "O15": [9.25, 10.31, 5.67], "O16": [1.1, 6.78, 1.39], "O17": [6.55, 7.79, 3.63], "O18": [9.51, 9.43, 10.96], "O19": [0.57, 8.72, 5.67], "O20": [8.1, 3.23, 9.34], "O21": [9.49, 7.42, 5.95], "O22": [3.58, 9.85, 10.17], "O23": [6.08, 2.76, 6.25], "O25": [3.82, 4.89, 2.29], "O26": [6.58, 1.76, 1.11], "O27": [11.47, 3.5, 6.4], "O28": [2.96, 9.08, 7.56], "O29": [8.6, 8.47, 8.27], "O30": [6.86, 10.78, 3.04], "O31": [5.79, 5.73, 7.77], "O32": [11.8, 6.35, 7.12], "O33": [5.94, 7.84, 9.82], "O34": [3.81, 5.44, 5.05], "O35": [9.93, 6.72, 3.3], "O37": [0.4, 0.71, 0.12], "O38": [7.08, 8.33, 0.88], "O39": [4.91, 4.4, 11.24], "O40": [4.43, 2.24, 3.31], "O41": [-0.48, 4.19, 9.38], "O42": [10.42, 3.6, 0.77], "O43": [5.82, -0.26, 8.43], "O44": [7.73, 4.33, 12.42], "O45": [1.03, 5.56, 4.22], "O46": [1.01, 10.15, 3.27], "O48": [2.56, 0.97, 9.53], "O50": [6.16, 11.0, 0.15], "O51": [6.53, 5.07, 3.42], "O52": [9.73, 3.98, 3.83], "O53": [9.9, 0.95, 3.3], "O54": [0.57, 0.54, 5.75], "O55": [9.15, 1.76, 6.16], "O56": [-0.02, 10.06, 8.46], "O57": [2.0, 3.98, 11.09], "O58": [9.29, 6.7, 0.41], "O59": [9.91, 9.49, 2.25], "O60": [4.24, 1.31, 0.3], "O61": [0.93, 3.05, 3.02], "O62": [3.02, 6.12, 7.47], "O63": [-0.35, 1.48, 8.64], "Y64": [9.82, 3.3, 7.82], "Y65": [5.67, 9.5, 4.6], "Y66": [4.75, 6.54, 3.47], "Y67": [7.54, 3.75, 4.93], "Y68": [0.44, 2.57, 10.6], "Y69": [7.93, 6.58, 2.3], "Y70": [6.38, 4.72, 9.64], "Y71": [2.03, -1.21, 5.34], "Y72": [1.74, 8.78, 9.55], "Y73": [5.66, 3.7, 1.85], "Y75": [7.44, 10.12, 7.36], "Y76": [4.97, 0.31, 2.36], "Y78": [8.1, 7.84, 10.34], "Y79": [3.88, 10.98, 8.32], "Y80": [6.85, 1.66, 8.36], "Y81": [10.48, 11.6, 6.99], "Y82": [4.22, 4.3, 6.99], "Y83": [-0.1, 4.94, 2.35], "Y84": [10.31, 8.76, 4.35], "Y85": [9.19, 4.82, -0.62], "Y86": [1.65, 1.95, 7.27], "Y87": [2.1, 6.88, 5.66], "Y88": [11.01, 7.97, 11.96], "Y89": [11.04, 2.31, 4.6], "Y92": [11.08, -0.3, 2.0], "Y93": [2.35, 8.76, 2.19], "Y94": [10.19, 11.31, 10.09], "Y96": [8.19, 11.97, 4.48], "Y98": [2.77, 3.81, 3.87], "Y99": [5.04, 8.98, 0.11], "Y100": [8.74, 2.39, 1.82], "Y101": [10.53, 5.54, 5.44], "Y102": [4.64, 1.29, 5.39], "Y103": [2.54, -0.2, 11.5], "Y104": [8.06, 10.27, 1.25], "Si105": [6.01, 0.92, 11.21]}}]}